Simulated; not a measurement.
{"formula": "RbKVCl6", "space_group": "C2", "property": "refractive index and optical absorption", "method": {"name": "r²SCAN+U+rVV10 by independent particles, moved to HSE06's gap, without excitons, local fields, phonons or spin–orbit coupling", "program": "dft", "known_error": "We have no test on magnets, and in our tests on 54 other crystals with direct gaps over 1.2 eV, it missed the refractive index measured below the gap by 3% on average."}, "notes": ["HSE06 can hold up moments and open a false gap in a compound that is really a metal, as many with one d electron or a mixed valence are.", "The onsets share the error of HSE06's gap. In our tests on 44 magnetic insulators of 3d metals, HSE06 missed the measured gap, mostly an edge of absorption, by 0.7 eV on average, and was usually too wide.", "Coordinates of k are in the reciprocal axes of the conventional cell.", "The remaining notes are on the crystal's structure and ground state.", "The crystal's structure is within 0.1 Å of space group P312.", "In our tests on five chlorides and bromides, the gap in r²SCAN with a U was up to 1.5 eV too narrow.", "r²SCAN+U+rVV10 can choose the wrong magnetic order, or give one to a crystal that really has none.", "A U can give moments to a compound with one d electron that really has none, as it does the metal SrVO₃, and VO₂, whose ions really pair.", "With a U, an order of the d orbitals can distort a crystal far more than it really does."], "caution": "Some of these results are doubtful; see the notes after them.", "values": {"refractive_index_at_long_wavelengths": 1.75, "electronic_permittivity": 3.07, "refractive_index_at_589_nm": 1.84, "refractive_index_at_589_nm_by_polarisation": {"at 15° from a": 1.81, "along b": 1.85, "at 15° from c": 1.87}, "birefringence_at_long_wavelengths": 0.033, "birefringence_at_589_nm": 0.056, "abbe_number": null, "onset_of_direct_absorption_at_1_per_μm_eV": 2.67, "onset_above_band_gap_eV": 0.27, "onset_of_direct_absorption_at_10_per_μm_eV": 3.41, "direct_absorption_at_589_nm_per_μm": 0, "efficiency_of_an_ideal_solar_cell_0.5_μm_thick_by_direct_absorption_percent": 7.5}, "structure": {"cell": {"a": 7.312, "b": 12.626, "c": 6.155, "beta": 90.04}, "sites": [["Rb", "2a", 0, 0, 0], ["K", "2b", 0, 0.3328, 0.5], ["V", "2b", 0, 0.6662, 0.5], ["Cl", "4c", 0.1268, 0.537, 0.2794], ["Cl", "4c", 0.1297, 0.7941, 0.2799], ["Cl", "4c", 0.2393, 0.1669, 0.2805]], "relaxed_in": "r²SCAN+U+rVV10 (U = 1 eV on V)", "starting_structure": "a calculated one from the Alexandria database"}, "ground_state": {"method": "r²SCAN+U+rVV10", "program": "dft", "energy_above_hull_meV_per_atom": 104, "magnetic_order": "ferromagnetic", "kind_of_order_is_decided_in_this_method": false}, "notes_on_the_results": {"notes": ["Every transition is moved up by 1.35 eV, which makes the least direct gap 2.47 eV, as in HSE06. The band gap in HSE06 is 2.41 eV, and without phonons nothing is absorbed between the two.", "The transition across r²SCAN+U+rVV10's least direct gap, at the zone-boundary point k = (0, 1, 0), is forbidden or nearly so: its Kane energy 2|p|²/m is under 0.01 eV. No transition at that point up to 3.0 eV higher has a mean Kane energy of 1 eV.", "Some polarisation reaches 1 per μm at 2.53 eV, and at 3.02 eV all of them do, a spread of 0.49 eV. The first polarisation lies along b and the last along b, 0° apart. In between, the strongest absorption falls back to 0.33 per μm, at 2.89 eV.", "Up to 9 eV, the mean ε₂, smoothed by 0.1 eV, has 5 peaks, of which the lowest in energy and the most prominent are 2.3 at 3.7 eV, 2.5 at 5.8 eV, 2.4 at 6.8 eV and 3.4 at 7.5 eV.", "The mean index rises by 0.1111 from 656 to 486 nm, for an Abbe number of 7.6, which doesn't count, since the crystal absorbs at or near those wavelengths.", "Sunlight (AM1.5G) offers 7.4 mA/cm² above the band gap of 2.41 eV, of which a film 500 nm thick on a mirror, with no reflection at its front, absorbs 3.9 by direct transitions. With only the radiative loss of a perfect absorber with that gap, a film's efficiency would be 7.5%. That is as uncertain as the absorption near the edge.", "The shift exceeds the gap that it corrects, so the strength of the absorption near the edge is uncertain. Where that absorption is strong, the index is uncertain too, even at long wavelengths. In a magnet one shift for all transitions is crude, and those within an ion's own shell, which colour many such crystals, are missing.", "The remaining notes are on the crystal's structure and ground state.", "The crystal's relaxation began in space group P312 with 9 atoms in the primitive cell, and didn't keep that symmetry.", "The magnetic order is undecided, since the lowest states are too close to rank with confidence.", "The gap depends on the order: in r²SCAN+U+rVV10 and on the same k-points, another state, with opposed spins and no net moment, has a gap that is 0.14 eV wider."]}, "run_times": {"this_property": ["HSE06 single point with band energies (9 atoms, 36 k-points, bands at 5 k-points, spin-polarised): 50 s on 16 vCPUs (Intel Xeon).", "r²SCAN+U+rVV10 single point with independent-particle optics (9 atoms, 120 k-points, 60-point k-mesh for the optics, 92 bands, k·p interpolation between the k-points, spin-polarised): 19 s on 16 vCPUs (AMD EPYC).", "r²SCAN+U+rVV10 single point with independent-particle optics (9 atoms, 120 k-points, 1 k-point for the optics, 21 empty bands, spin-polarised): 46 s on 16 vCPUs (Intel Xeon).", "Together these used 31 vCPU-minutes."]}}